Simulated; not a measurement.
{"formula": "YScI6", "space_group": "C2", "property": "electric field gradients and quadrupole couplings", "method": {"name": "r²SCAN+rVV10", "program": "dft", "known_error": "In our tests on 74 crystals, 83 quadrupole couplings of various elements lay typically 10% from the measured ones, and within 25% four times in five, though small ones can be far off."}, "notes": ["The gradients are for atoms at rest. Vzz is the tensor's principal value of largest size. A coupling is the size of eQVzz/h, for the isotope's tabulated quadrupole moment Q (Stone, IAEA, INDC(NDS)-0833, 2021). A site's number counts its element's sites in the structure's order.", "Spin–orbit coupling is left out, which can move the gradients at and beside I. In our tests it moved some heavy elements' by next to nothing, and Bi's in Bi₂Se₃ by over half.", "The remaining notes are on the crystal's structure and ground state.", "The gap of a halide in r²SCAN+rVV10 is typically 25 to 35% too narrow, by our tests.", "With spin–orbit coupling a gap in r²SCAN+rVV10 is usually too narrow, so it needn't be nearer the real one than the gap without."], "values": {"sites": {"Y": {"Vzz_1e21_V_per_m2": -0.22, "asymmetry": 0.79}, "Sc": {"Vzz_1e21_V_per_m2": -0.39, "asymmetry": 0.37, "isotope": "45Sc", "quadrupole_coupling_size_MHz": 2.06, "highest_NQR_line_MHz": 0.436}, "I1": {"Vzz_1e21_V_per_m2": -18.9, "asymmetry": 0.45, "Vzz_axis": "at 90° to its shortest bond (to Sc)", "isotope": "127I", "quadrupole_coupling_size_MHz": 314, "highest_NQR_line_MHz": 90.8}, "I2": {"Vzz_1e21_V_per_m2": -18.5, "asymmetry": 0.46, "Vzz_axis": "at 90° to its shortest bond (to Sc)", "isotope": "127I", "quadrupole_coupling_size_MHz": 307, "highest_NQR_line_MHz": 88.6}, "I3": {"Vzz_1e21_V_per_m2": -18.6, "asymmetry": 0.45, "Vzz_axis": "at 90° to its shortest bond (to Sc)", "isotope": "127I", "quadrupole_coupling_size_MHz": 309, "highest_NQR_line_MHz": 89.4}}}, "structure": {"cell": {"a": 7.346, "b": 12.72, "c": 7.336, "beta": 109.39}, "sites": [["Y", "2a", 0, 0, 0], ["Sc", "2a", 0, 0.333, 0], ["I", "4c", 0.2369, 0.1729, 0.2494], ["I", "4c", 0.2378, 0.3343, 0.7556], ["I", "4c", 0.2433, 0.4912, 0.2467]], "relaxed_in": "r²SCAN+rVV10", "starting_structure": "a guess, made by putting other elements into another crystal's structure, and relaxing or resizing it with learned potentials"}, "ground_state": {"method": "r²SCAN+rVV10", "program": "dft", "energy_above_hull_meV_per_atom": 7, "magnetic_order": "none"}, "notes_on_the_results": {"notes": ["By Löwdin's projections, I1's p orbital along the axis of Vzz holds 1.86 electrons, and the two across it 1.73 each on average; I2's p orbital along the axis of Vzz holds 1.86 electrons, and the two across it 1.73 each on average; I3's p orbital along the axis of Vzz holds 1.86 electrons, and the two across it 1.73 each on average. These counts move charge from anions to cations, so they compare only between sites with like neighbours, and to about 0.03 electron. In our tests an imbalance of under 0.2 electron followed the gradient poorly."]}, "run_times": {"this_property": ["r²SCAN+rVV10 single point with electric field gradients (8 atoms, 5×5×5 k-mesh): 41 s on 4 vCPUs (Intel Xeon).", "r²SCAN+rVV10 single point (8 atoms, 5×5×5 k-mesh): 55 s on 4 vCPUs (Intel Xeon).", "Together these used 6.4 vCPU-minutes."]}}